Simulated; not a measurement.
{"material": "amorphous Zn₆₅W₂₀Ga₁₅ oxide", "nominal_atomic_percent": {"Ga": 6.06, "O": 59.6, "W": 8.08, "Zn": 26.26}, "how_its_cells_were_made": "The learned potential PET-MAD-S 1.6 cooled 6 melts of about 99 atoms (starting temperature 3200 to 4000 K) at 71 to 89 K/ps, with its pressure corrected to DFT's, to 45% of their starting temperature, and then to 300 K in a few ps. VASP, in r²SCAN+rVV10 without spin, then relaxed each glass's atoms and volume at 0 K. Springs kept the hot anions from pairing. So fast a quench leaves more disorder than a real glass has, and the composition may really crystallise or unmix.", "cell": "Number 4 of 6. One cell's values scatter about the glass's.", "atoms_in_the_cell": {"Ga": 6, "O": 59, "W": 8, "Zn": 26}, "structure": {"method": "A learned potential's quench, last relaxed in r²SCAN+rVV10 by our DFT code.", "cubic_cell_side_angstrom": 11.048, "positions_angstrom": {"Ga": [[10.98, 8.16, 0.87], [1.55, 8.53, 3.58], [3.05, 1.13, 10.97], [1.55, 2.92, 5.0], [5.67, 6.32, 1.86], [2.55, 7.3, 6.91]], "O": [[7.15, 6.6, 6.74], [5.04, 7.39, 0.06], [6.19, 1.42, 5.26], [10.61, 1.5, 0.47], [7.42, 2.84, 7.99], [3.68, 8.69, 7.06], [8.56, 7.72, 3.96], [8.15, 0.63, 0.1], [4.16, 1.87, 3.36], [1.86, 7.47, 5.07], [5.89, 4.85, 10.89], [8.82, 0.54, 8.57], [1.68, 10.28, 4.27], [3.98, 5.59, 1.73], [2.85, 4.06, 4.06], [3.75, 10.54, 10.27], [2.77, 2.45, 6.41], [4.1, 4.04, 9.18], [5.77, 7.78, 3.07], [5.46, 10.49, 1.59], [8.97, 4.47, 1.81], [0.62, 4.5, 9.31], [1.81, 10.55, 7.61], [6.15, 1.46, 9.92], [10.17, 10.23, 6.8], [7.4, 7.02, 1.33], [9.75, 0.38, 2.78], [0.69, 4.38, 5.68], [9.54, 5.3, 7.59], [8.27, 3.73, 4.59], [9.24, 8.19, 8.08], [4.41, 10.14, 4.7], [0.36, 1.35, 5.72], [7.79, 6.33, 9.64], [4.72, 0.15, 7.19], [2.14, 0.33, 1.34], [6.95, 9.97, 4.03], [5.15, 6.52, 8.47], [8.84, 3.1, 10.24], [10.53, 9.85, 0.12], [1.8, 3.76, 0.96], [4.26, 2.25, 0.76], [2.84, 6.0, 10.16], [10.31, 6.8, 10.93], [8.71, 1.53, 6.0], [1.63, 8.03, 0.08], [2.03, 1.94, 9.7], [0.06, 8.27, 2.65], [1.17, 1.92, 3.46], [7.07, 9.96, 6.62], [3.4, 5.72, 6.54], [10.8, 2.2, 8.09], [6.8, 9.44, 9.69], [2.97, 8.54, 2.35], [5.46, 3.98, 6.11], [1.09, 7.42, 8.02], [7.14, 2.27, 2.31], [8.43, 9.48, 1.63], [6.3, 4.9, 2.96]], "W": [[7.86, 1.88, 9.41], [5.77, 10.83, 5.79], [10.08, 0.98, 6.89], [7.73, 3.83, 2.91], [7.5, 8.63, 3.0], [8.43, 6.59, 7.98], [9.56, 0.04, 1.02], [4.66, 5.94, 10.03]], "Zn": [[2.09, 5.58, 4.88], [0.09, 0.35, 4.02], [3.61, 9.98, 8.46], [3.77, 3.87, 7.3], [2.32, 3.92, 10.16], [5.26, 3.08, 10.43], [8.01, 9.74, 8.26], [2.73, 10.02, 5.9], [0.37, 9.12, 7.72], [4.62, 9.37, 2.9], [10.89, 2.81, 10.02], [2.77, 6.9, 1.15], [1.99, 1.42, 7.85], [8.79, 5.84, 0.45], [3.35, 3.73, 2.15], [2.75, 0.63, 3.19], [0.8, 6.47, 9.72], [5.49, 1.27, 2.12], [5.75, 10.58, 10.77], [7.18, 2.98, 6.06], [2.58, 9.6, 0.64], [5.38, 5.89, 6.54], [0.2, 4.33, 7.46], [0.89, 2.29, 1.63], [7.05, 7.99, 10.78], [4.45, 3.02, 4.81]]}}, "density": {"method": "The volume that VASP's r²SCAN+rVV10 gave after the learned potential's quench.", "known_error": "It was 4% from the measured density (root mean square) in 45 oxide glasses and dense films.", "g_per_cm3": 5.58}, "thermal_conductivity": {"method": "Calculated by the harmonic theory of Allen and Feldman, in r²SCAN+rVV10 without spin, by our plane-wave PAW DFT code. That relaxed the cell's atoms again at its volume, to 0.003 eV/Å, and found its force constants by perturbation theory, at 500 eV and Γ. They were interpolated to 4×4×4 wavevectors, with the long-ranged forces of the Born charges. A mode's diffusivity sums its couplings to the others by the heat flux, and we gave that sum's delta function a Gaussian's standard deviation of 0.96 meV, which is four spacings of the lower half of the modes. The modes have Bose–Einstein statistics, and the structure is frozen at every temperature. Anharmonicity, the long free paths of sound waves, any electrons' heat and a film's interfaces are left out.", "known_error": "It usually reads low, and it failed its check on films. For about 55 bulk oxide glasses at room temperature, it gave a median 0.8 of the measured value, and 0.65 to 1.1 for eight in ten. About a quarter of those were measured as diffusivities, which we multiplied by our own heat capacities. For 19 oxide and nitride films the median was 0.8 too, but that range was 0.5 to 1.6, and it predicted the changes between one laboratory's films no better than assuming none. In–Zn and In–Ga–Zn oxides read 0.45 to 0.75, and no oxide of Hf or Zr could be checked. Other temperatures are nearly unchecked, and the cold values can be much lower still, as Si₃N₄'s was at 100 K.", "cautions": ["Some of these results are doubtful; see the notes after them."], "at_300_k_w_per_m_k": 0.572, "along_x_y_and_z_at_300_k_w_per_m_k": [0.529, 0.579, 0.607], "by_temperature_w_per_m_k": {"100 K": 0.366, "150 K": 0.455, "200 K": 0.51, "250 K": 0.547, "300 K": 0.572, "400 K": 0.603, "500 K": 0.62, "600 K": 0.63}, "notes_on_the_results": {"cautions": ["In this cell, some interpolated modes away from Γ are imaginary, and are left out."]}}, "dielectric_response": {"method": "Perturbation theory in r²SCAN+rVV10 by our DFT code, on a shifted 2×2×2 mesh, with the ions' part from the harmonic modes at Γ. One soft mode can dominate that part in a cell.", "known_error": "These weren't themselves checked against measurements. In 356 oxide cells both constants were a median 2% above those of a method in VASP, whose static constant erred by about 25% against measured oxides. That one was 1.6 to 1.8 times too high for five of nine films with much La or Zr, and only 0.4 to 0.6 of the four highest measured constants, those of Nb₂O₅, SrTa₂O₆, LaLuO₃ and a bismuth borate.", "electronic_dielectric_constant": 3.63, "static_dielectric_constant": 14.1, "mean_born_charges_e": {"Ga": 2.81, "O": -1.86, "W": 4.71, "Zn": 2.13}}, "run_times": ["r²SCAN+rVV10 relaxation, perturbation theory with a field and Allen–Feldman sums in our DFT code (99 atoms): 718 s on 16 vCPUs (AMD EPYC)."]}